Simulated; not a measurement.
{"formula": "TlSrPuCl6", "space_group": "P-31c", "property": "relaxed structure and formation energy", "method": {"name": "r²SCAN+U (U = 1 eV on Pu)", "program": "dft", "known_error": "On 18 oxides and halides of Np and Pu in our tests, each left out of the fit of its elements' energies, it missed measured formation enthalpies by 0.04 eV per atom on average, but, partly against estimated enthalpies, it put some halides 0.05 to 0.27 too low."}, "notes": ["A learned potential took the relaxation's first steps, and DFT finished it. No distortion of lower symmetry was looked for, except any that an order of spins or orbitals brings, so the crystal may be unstable against one.", "The values with spin–orbit coupling rest on a further run, with no atom moved and the spins started along c. All the others leave it out.", "The hull is built from a list of measured and predicted phases of these elements, in the same method. Most of those were relaxed by a learned potential and then loosely by DFT, which in a few left the potential's cell as it was.", "The energies of the metals with a U, and of O₂, F₂ and Cl₂, each have a shift that is fitted to measured formation enthalpies.", "The density takes Pu's mass number as 244.", "Our list of phases has no other structure of this formula, so none was compared.", "The moments on plutonium are the spins alone, without the orbital moment, which opposes the spin and is usually as large or larger. The real moments on plutonium, and their order, may be quite different, or they may vanish. With five 5f electrons plutonium's real moment is about 1 μB at most, and with six it is zero, so a larger spin here doesn't mean a larger real moment.", "Plutonium has no stable isotope, so this crystal is radioactive.", "The formation energy isn't corrected for spin–orbit coupling.", "In our tests on NpO₂ and PuO₂, the gap in r²SCAN+U was 0.9 to 1.4 eV too narrow (against the measured gaps in McCleskey et al., J. Appl. Phys. 113, 013515, 2013).", "With spin–orbit coupling a gap in r²SCAN+U is usually too narrow, so it needn't be nearer the real one than the gap without.", "r²SCAN+U can choose the wrong magnetic order, or give one to a crystal that really has none."], "caution": "Some of these results are doubtful; see the notes after them.", "structure": {"cell": {"a": 7.465, "c": 12.991}, "sites": [["Tl", "2b", 0, 0, 0], ["Sr", "2c", "1/3", "2/3", 0.25], ["Pu", "2d", "2/3", "1/3", 0.25], ["Cl", "12i", 0.016, 0.373, 0.6336]], "relaxed_in": "r²SCAN+U (U = 1 eV on Pu)", "before_relaxation": {"source": "a calculated one from the Alexandria database", "space_group": "P-31c", "cell": {"a": 7.496, "c": 13.313}, "sites": [["Tl", "2b", 0, 0, 0], ["Sr", "2c", "1/3", "2/3", 0.25], ["Pu", "2d", "2/3", "1/3", 0.25], ["Cl", "12i", 0.0181, 0.3734, 0.6371]]}}, "values": {"formation_energy_eV_per_atom": -2.27, "energy_above_hull_meV_per_atom": 51, "band_gap_eV": 2.03, "gap_is_direct": true, "least_direct_gap_eV": 2.03, "density_g_per_cm3": 3.97, "volume_Å3_per_atom": 34.83, "magnetic_order": "ferromagnetic", "kind_of_order_is_decided_in_this_method": false, "net_moment_μB_per_formula_unit": 5.0, "band_gap_with_spin_orbit_eV": 1.88, "dimensions_of_bonding": 3, "is_polar": false, "nearest_neighbours_Å": {"Pu–Cl": 2.74, "Sr–Cl": 2.9, "Tl–Cl": 3.23}, "neighbours": {"Tl": "6 Cl at 3.23 Å [TlCl₆ octahedron, angles 86 to 94°]", "Sr": "6 Cl at 2.90 Å [SrCl₆ octahedron, angles 78 to 95°]", "Pu": "6 Cl at 2.74 Å [PuCl₆ octahedron, angles 83 to 92°]", "Cl": "1 Pu at 2.74 Å, 1 Sr at 2.90 Å and 1 Tl at 3.23 Å"}, "lowest_mixture_of_other_formulas": [{"formula": "Tl2PuCl5", "space_group": "Pnma", "share_of_atoms": 0.444, "formation_energy_eV_per_atom": -1.865, "structure_is_from": "Alexandria"}, {"formula": "SrCl2", "space_group": "Fm-3m", "share_of_atoms": 0.333, "formation_energy_eV_per_atom": -2.837, "structure_is_from": "the Materials Project"}, {"formula": "PuCl3", "space_group": "P6_3/m", "share_of_atoms": 0.222, "formation_energy_eV_per_atom": -2.461, "structure_is_from": "the Materials Project"}], "energy_above_that_mixture_meV_per_atom": 51}, "notes_on_the_results": {"notes": ["Through its 6 Cl, Tl shares corners with 6 Sr and 6 Pu. Through its 6 Cl, Sr shares edges with 3 Pu, and corners with 6 Tl. Through its 6 Cl, Pu shares edges with 3 Sr, and corners with 6 Tl.", "The formation energy is relative to hcp Tl, fcc Sr (ferromagnetic in r²SCAN, unlike the real metal; the moments lower that metal by about 8 meV per Sr atom), Pu's fitted energy and Cl₂'s fitted energy.", "The magnetic order is undecided, since the lowest states are too close to rank with confidence. The spins lie 7.5 Å or more apart and hardly couple, so they would be paramagnetic at all but the lowest temperatures.", "An order of the f orbitals strains the crystal by up to 0.4% and shifts atoms by up to 0.02 Å, which is averaged out in the structure that is given.", "Occupations of the f shells' natural orbitals, out of 1 for each spin, with U = 1 eV on Pu: Pu, majority 1.00, 0.99 × 4, 0.07, 0.06 and minority 0.04 × 2, 0.03, 0.02, 0.01 × 2, 0.00. These 5f orbitals are found without spin–orbit coupling, which would mix them, so the real states are combinations of them.", "The electrons with a U may settle in several states, and this is the lowest that a search found in this cell. The orbitals with a U have less symmetry than the starting structure, and the atoms were free to follow.", "The band gap is direct, at M. Both edges of the gap belong to the majority spin. The valence bands are as high at L, to within 0.01 eV."]}, "run_times": {"relaxation_and_ground_state": ["The learned potential PET-OMat, first guess at the structure, which DFT may not use (18 atoms): 10 s on 4 vCPUs (AMD EPYC).", "r²SCAN+U single point, 14 runs (18 atoms, spin-polarised): from 42 s (8 k-points, light settings) to 18 min (18 k-points) on 4 vCPUs (Intel Xeon), summing to 65 min.", "r²SCAN+U single point, 8 runs (spin-polarised, light settings): from 16 s (36 atoms, 9 k-points) to 50 s (36 atoms, 12 k-points) on 16 vCPUs, summing to 4.8 min.", "r²SCAN+U search for the lowest filling of the orbitals, 3 runs (18 atoms, spin-polarised, light settings): from 66 s (4 k-points) to 10 min (2×2×2 k-mesh) on 4 vCPUs (Intel Xeon), summing to 19 min.", "r²SCAN+U relaxation, 5 runs (18 atoms, spin-polarised): from 1.9 min (18 k-points, 3 steps) to 7.8 min (18 k-points, 11 steps) on 16 vCPUs, summing to 18 min.", "r²SCAN+U single point with band energies, 3 runs (18 atoms, spin-polarised): from 50 s (12 k-points, bands at 14 k-points) to 2.1 min (60 k-points, bands at 41 k-points) on 16 vCPUs, summing to 4.1 min.", "r²SCAN+U+SOC single point with band energies, 2 runs (18 atoms, 12 k-points): 6.1 min (bands at 14 k-points) and 51 min (with a search for the band edges over many further k-points) on 16 vCPUs (Intel Xeon).", "Together these used 28 vCPU-hours."]}}